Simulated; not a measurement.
{"formula": "La2CoPtO6", "space_group": "P2_1/c", "property": "surface energy and band edges", "of": {"face": "(1 0 -1)", "termination": "2 O, with O at 0.65 Å beneath it as cut"}, "method": {"name": "r²SCAN+U (U = 2.3 eV on Co) on a slab", "program": "dft"}, "notes": ["The cut breaks 13.2 La–O (2.40 to 2.67 Å), 4.4 Co–O (2.09 Å) and 4.4 Pt–O (2.03 Å) bonds per nm², for the two new faces together.", "In the slab, the orbitals that have a U started from the crystal's own filling. The free atoms were slightly shaken. The outer ions' other fillings weren't searched, and one may lie lower.", "The slab is bare and stoichiometric. A learned potential (PET-OMat) chose its cut and starting positions, from which r²SCAN+U relaxed it.", "The values leave out spin–orbit coupling.", "The remaining notes are on the crystal's structure and ground state.", "In our tests on oxides, the gap in r²SCAN with a U missed measured ones by 0.5 eV on average, and was about as often too wide as too narrow.", "r²SCAN+U can choose the wrong magnetic order, or give one to a crystal that really has none."], "caution": "Some of these results are doubtful; see the notes after them.", "structure": {"cell": {"a": 5.576, "b": 5.719, "c": 9.688, "beta": 125.13}, "sites": [["La", "4e", 0.2385, 0.0482, 0.7501], ["Co", "2a", 0, 0, 0], ["Pt", "2d", 0.5, 0, 0.5], ["O", "4e", 0.1611, 0.2022, 0.4543], ["O", "4e", 0.251, 0.7105, 0.4518], ["O", "4e", 0.3403, 0.024, 0.2521]], "relaxed_in": "r²SCAN+U (U = 2.3 eV on Co)", "starting_structure": "a calculated one from the Open Quantum Materials Database", "slab": {"atoms": 80, "thickness_A": 11.2, "surface_cell": {"a": 5.72, "b": 15.85, "gamma": 90.0}}}, "values": {"surface_energy_J_per_m2": null, "ionisation_energy_eV": null, "electron_affinity_eV": null}, "ground_state": {"method": "r²SCAN+U", "program": "dft", "energy_above_hull_meV_per_atom": 0, "magnetic_order": "antiferromagnetic"}, "notes_on_the_results": {"notes": ["The slab, or the cell that it's set against, may not have kept the crystal's state of spins and orbitals, since the slab has under a quarter of that cell's gap. So its figures are unreliable, and none is given as a value."], "on_the_method": {"known_error": "None applies, since it gives no value."}}, "run_times": {"this_property": ["The learned potential PET-OMat, first guess at the structure, which DFT may not use (40 atoms): 12 s on 4 vCPUs (AMD EPYC).", "The learned potential PET-OMat, screening and relaxations of candidate slabs, 5 runs: from 1.9 min (at most 96 atoms, 1 face) to 9.7 min (at most 200 atoms, 9 faces) on 16 vCPUs (AMD EPYC), summing to 19 min.", "r²SCAN+U relaxation in a fixed cell, 6 runs (spin-polarised): from 2.3 min (40 atoms, 32 k-points, 5 steps) to 8.7 min (80 atoms, 6 k-points, cell with vacuum, 7 steps) on 16 vCPUs, summing to 32 min.", "r²SCAN+U single point, 12 runs (spin-polarised): from 26 s (40 atoms, 40 k-points) to 15 min (120 atoms, 8 k-points, cell with vacuum) on 16 vCPUs (AMD EPYC), summing to 46 min.", "r²SCAN+U single point (120 atoms, 50 k-points, spin-polarised, cell with vacuum): 33 min on 32 vCPUs (Intel Xeon).", "r²SCAN+U single point with band energies (40 atoms, 18 k-points, bands at 1 k-point, spin-polarised): 17 s on 16 vCPUs (AMD EPYC).", "HSE06 single point with band energies (40 atoms, 18 k-points, bands at 2 k-points, spin-polarised): 2.7 min on 32 vCPUs (AMD EPYC).", "Together these used 45 vCPU-hours.", "These runs were for 4 cuts of its faces together."]}}